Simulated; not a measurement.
{"formula": "Y2Rh3Si", "space_group": "R-3m", "property": "plasma frequency and Fermi velocity", "method": {"name": "r²SCAN", "program": "The DFT code and BoltzTraP2 26.3.1", "known_error": "In our tests on 28 metals, its plasma frequencies missed the measured ones by 13% in the median and were mostly too high, most of all in the magnets Fe and FeSn, at 1.7 and 2.6 times the measured."}, "notes": ["BoltzTraP2 interpolated the bands from 580 irreducible k-points. The sums over the Fermi surface are at 300 K, without spin–orbit coupling. The plasma frequency is Drude's, unscreened. All electrons are taken to have one mean free path λ, which isn't calculated. Correlations that make electrons heavier are left out."], "structure": {"cell": {"a": 5.555, "c": 11.591}, "sites": [["Y", "6c", 0, 0, 0.3703], ["Rh", "9d", 0.5, 0, 0.5], ["Si", "3a", 0, 0, 0]], "relaxed_in": "r²SCAN", "starting_structure": "a calculated one from the Open Quantum Materials Database"}, "values": {"plasma_frequency_eV": 4.48, "rms_fermi_velocity_1e5_m_per_s": 5.18, "resistivity_times_mean_free_path_1e-16_ohm_m2": 13.4, "lowest_plasma_frequency_eV": 3.56, "highest_plasma_frequency_eV": 5.89, "resistivity_times_mean_free_path_along_best_axis_1e-16_ohm_m2": 8.16, "resistivity_times_mean_free_path_along_worst_axis_1e-16_ohm_m2": 19.8}, "ground_state": {"method": "r²SCAN", "program": "dft", "energy_above_hull_meV_per_atom": 23, "magnetic_order": "none"}, "notes_on_the_results": {"notes": ["The plasma frequency is 3.56 eV in the ab plane and 5.89 along c, with a root mean square of 4.48. On their own k-mesh, these sums have 0.49 states per eV and atom at the Fermi level.", "The resistivity times λ is 19.8 × 10⁻¹⁶ Ω m² in the ab plane and 8.16 along c, with a harmonic mean of 13.4."]}, "run_times": {"this_property": ["r²SCAN single point with band energies, 4 runs (6 atoms, 484 k-points): from 9 s (bands at 85 k-points) to 18 s (bands at 320 k-points) on 4 vCPUs (AMD EPYC), summing to 58 s.", "r²SCAN single point with band energies (6 atoms, 484 k-points, bands at 580 k-points): 11 s on 16 vCPUs (AMD EPYC).", "BoltzTraP2, band interpolation and Boltzmann transport, 3 runs (6 atoms, 5 bands): from 4 s (85 irreducible k-points) to 6 s (580 irreducible k-points) on 4 vCPUs (AMD EPYC), summing to 15 s.", "Together these used 7.8 vCPU-minutes."]}}